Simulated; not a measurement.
{"material": "amorphous Ge₃₄S₃₇Te₂₉", "family": "selector and phase-change alloys", "design": {"base": "Te", "second": "Ge", "second_percent": 34, "third": "S", "third_percent": 37, "fourth": null, "fourth_percent": 0}, "nominal_atomic_percent": {"Ge": 34.0, "S": 37.0, "Te": 29.0}, "method": "One cell of this glass, which learned potentials quenched from the melt and DFT then relaxed. One cell's values scatter about the glass's. The melts were cooled under a load, which was chosen to bring six trial glasses near their measured densities. So fast a quench leaves more disorder than a real glass has, and the composition may really crystallise or unmix. VASP then calculated the cells in r²SCAN+rVV10 at one k-point, without spin. A cell counts as relaxed if no force is over 0.15 eV/Å. A learned potential proposes how the ions follow a strain or a field, and directions in which it slides are pinned. That can leave one cell's modulus a fifth too high. The moduli are Voigt's averages, an upper bound. Neighbours are counted within 0.4 Å of the sum of their covalent radii but not across four-membered rings, and their means are over the atoms. The mean bond length averages each kind of bond's median. The formation energy is from the elements' crystals and molecules, whose runs had their own cutoff and k-meshes, with no correction. The electrons' responses are plain r²SCAN's. The spectrum is of independent electrons on a finer mesh, with the empty bands raised by HSE06's shift. Tauc's line is fitted where α is 100,000 to 400,000 per cm. The index is at 1550 nm, from that spectrum alone. The index leaves out the defects' absorption, below the Tauc gap or under 0.25 eV in r²SCAN. A nearly gapless cell's index can be a fifth from the others'.", "check_against_measurements": {"summary": "Against measurements on chalcogenide films and glasses, this method's mean error, and its root-mean-square error in a change, were: density 3% low and 4% (32 cases, and 1 with no value); Young's modulus 14% low and 20% (32 cases); index 7% high and 11% (18 cases); dielectric constant κ 4% high and 24% (8 cases, and 2 with no value); Tauc gap 22% low and 29% (27 cases). Over amorphous materials of all sorts, they were 1% high and 2% for 50 bond lengths, and 1% high and 13% for 53 coordination numbers. Between like materials the Tauc gap did no better than predicting no change. There were too few cases to judge dielectric constant κ. No formation energy or thermal conductivity was compared.", "properties": {"density": {"bar": "met", "least_change_taken_as_resolved": "10%"}, "Young's modulus": {"bar": "missed, with an error in a change of 20%, against a bar of 13% and 44% for predicting no change", "least_change_taken_as_resolved": "22%"}, "refractive index": {"bar": "missed, with an error in a change of 11%, against a bar of 3.5% and 22% for predicting no change", "least_change_taken_as_resolved": "13%"}, "mean bond length": {"bar": "missed, with an error in a change of 2.7% among films, against a bar of 2% and 22% for predicting no change", "least_change_taken_as_resolved": "4%"}, "mean coordination number": {"bar": "missed, with an error in a change of 13% (15% among films), against a bar of 10% and 69% for predicting no change", "least_change_taken_as_resolved": "17%"}}, "failed": {"Tauc gap, between like materials": "an error in a change of 29%, against a bar of 9% and 24% for predicting no change"}}, "atoms_in_the_cell": {"Ge": 34, "S": 37, "Te": 29}, "density_g_per_cm3": 4.154, "youngs_modulus_gpa": 20.51, "mean_coordination": 2.64, "mean_bond_length_angstrom": 2.421, "formation_energy_ev_per_atom": -0.118, "bulk_modulus_gpa": 16.4, "shear_modulus_gpa": 7.94, "failures": [], "structure_from_the_learned_potential": {"cubic_cell_side_angstrom": 14.292, "positions_angstrom": {"Ge": [[9.275, 10.635, 11.143], [11.245, 8.511, 4.161], [11.957, 6.023, 9.397], [3.868, 1.341, 7.37], [13.265, 1.86, 0.825], [5.73, 10.928, 10.79], [3.07, 3.376, 14.166], [7.949, 8.372, 11.267], [1.313, 2.278, 9.393], [2.439, 12.381, 7.088], [1.551, 7.986, 3.823], [13.619, 9.318, 8.616], [1.795, 6.978, 13.906], [13.26, 6.851, 6.355], [9.993, 0.567, 5.261], [6.72, 6.525, 7.825], [13.237, 11.454, 14.201], [4.231, 1.182, 11.85], [3.133, 9.943, 13.067], [7.876, 0.856, 11.442], [10.644, 9.792, 1.174], [4.05, 10.299, 2.22], [9.74, 4.96, 5.45], [9.608, 3.149, 13.113], [3.785, 4.601, 8.359], [1.095, 9.441, 6.919], [7.584, 8.33, 4.836], [10.539, 2.85, 3.058], [1.185, 10.472, 0.222], [9.386, 12.959, 8.006], [7.429, 10.257, 2.61], [3.127, 5.501, 3.237], [5.223, 3.699, 5.355], [0.901, 12.161, 3.982]], "S": [[10.482, 7.816, 2.088], [12.994, 5.051, 7.553], [8.638, 10.81, 0.858], [1.279, 7.247, 6.439], [12.03, 8.541, 7.231], [2.163, 0.852, 10.943], [3.49, 4.831, 6.14], [9.448, 7.314, 5.509], [8.26, 3.019, 11.228], [2.493, 8.04, 12.061], [5.946, 7.985, 6.299], [3.034, 10.262, 7.586], [4.951, 6.283, 9.171], [2.932, 12.711, 4.941], [4.69, 9.346, 0.266], [0.332, 10.019, 4.831], [12.646, 6.578, 4.275], [8.335, 10.438, 4.65], [5.182, 4.284, 3.233], [6.888, 8.08, 2.726], [14.224, 5.712, 13.821], [7.39, 11.692, 12.012], [5.711, 11.71, 2.651], [1.738, 1.857, 7.198], [11.773, 3.586, 1.414], [3.694, 8.976, 3.922], [2.248, 11.677, 1.841], [9.043, 4.463, 3.334], [4.533, 3.293, 12.369], [3.664, 11.504, 11.549], [5.87, 0.282, 10.569], [4.928, 1.462, 5.41], [3.917, 13.574, 8.29], [9.611, 0.776, 3.059], [4.881, 2.691, 8.808], [5.731, 8.722, 10.885], [0.871, 8.426, 1.103]], "Te": [[7.597, 6.762, 13.296], [1.93, 1.373, 3.356], [6.162, 11.728, 8.283], [7.666, 2.707, 0.637], [10.132, 5.754, 13.266], [11.888, 2.516, 5.382], [8.826, 6.816, 9.26], [1.003, 3.854, 2.767], [3.914, 13.97, 13.967], [13.084, 1.679, 9.434], [11.47, 0.792, 13.385], [13.796, 13.528, 12.833], [3.94, 5.826, 0.551], [13.375, 11.667, 9.62], [1.694, 4.8, 9.779], [0.418, 3.48, 12.988], [12.249, 3.815, 10.999], [4.41, 1.662, 1.541], [12.21, 11.576, 2.304], [7.803, 0.248, 6.68], [13.801, 7.643, 10.524], [13.515, 0.459, 4.209], [7.391, 4.193, 6.791], [7.824, 0.179, 13.984], [14.181, 12.992, 7.325], [10.018, 13.95, 10.356], [8.642, 10.436, 8.367], [11.849, 9.503, 13.185], [11.208, 12.746, 6.108]]}}, "structure_relaxed_by_dft": {"cubic_cell_side_angstrom": 14.327, "positions_angstrom": {"Ge": [[9.483, 10.546, 11.007], [11.139, 8.675, 4.222], [12.019, 6.01, 9.69], [3.934, 1.39, 7.189], [13.136, 1.354, 1.202], [5.931, 10.386, 11.012], [3.575, 3.479, 14.042], [8.505, 8.177, 11.355], [1.319, 2.217, 9.199], [2.562, 12.574, 6.961], [1.498, 8.073, 3.842], [13.553, 9.543, 8.624], [1.903, 6.813, 13.873], [13.143, 7.054, 6.437], [9.884, 0.626, 5.5], [6.782, 6.852, 7.876], [13.205, 11.369, 14.142], [4.218, 1.144, 11.625], [3.099, 9.839, 13.116], [7.877, 0.858, 11.564], [10.481, 9.872, 1.196], [3.89, 10.39, 2.23], [9.668, 5.111, 5.481], [9.666, 3.05, 13.297], [3.828, 4.673, 8.364], [0.933, 9.645, 6.849], [7.368, 8.312, 4.754], [10.484, 2.918, 3.209], [1.079, 10.303, 0.149], [9.263, 13.034, 8.226], [7.258, 10.37, 2.601], [3.394, 5.778, 3.209], [5.305, 3.891, 5.373], [0.726, 12.293, 3.882]], "S": [[10.355, 7.925, 2.176], [12.776, 5.26, 7.676], [8.542, 11.005, 0.927], [1.131, 7.397, 6.499], [11.956, 8.802, 7.232], [2.329, 0.619, 10.462], [3.472, 4.896, 6.155], [9.301, 7.458, 5.529], [8.391, 3.022, 11.388], [2.584, 7.941, 12.055], [5.68, 7.596, 5.939], [2.946, 10.399, 7.444], [4.964, 6.327, 9.225], [2.775, 12.892, 4.764], [4.556, 9.241, 0.401], [0.142, 10.118, 4.736], [12.515, 6.713, 4.367], [8.036, 10.479, 4.693], [5.345, 4.482, 3.236], [6.757, 8.183, 2.597], [0.329, 5.353, 13.409], [7.591, 11.607, 11.806], [5.547, 11.841, 2.525], [1.784, 1.887, 7.008], [12.11, 3.368, 1.801], [3.561, 9.211, 4.033], [2.059, 11.668, 1.735], [9.119, 4.66, 3.288], [4.801, 3.231, 12.174], [3.917, 11.263, 11.627], [5.965, 0.191, 10.526], [4.937, 1.67, 5.218], [4.344, 13.607, 7.831], [9.396, 0.934, 3.316], [4.934, 2.723, 8.687], [6.205, 8.246, 11.556], [0.893, 8.211, 1.053]], "Te": [[8.41, 6.844, 13.578], [1.558, 1.675, 3.114], [5.928, 10.458, 8.391], [7.782, 2.706, 0.782], [10.741, 5.442, 13.597], [11.736, 2.681, 5.58], [9.481, 6.66, 9.297], [1.085, 4.378, 3.111], [2.95, 0.171, 13.789], [13.096, 1.734, 9.297], [11.423, 1.037, 13.336], [13.954, 13.424, 12.915], [4.19, 5.907, 0.453], [13.536, 11.869, 9.697], [1.714, 4.678, 9.804], [1.099, 2.92, 13.451], [12.396, 3.749, 11.051], [4.297, 1.652, 1.45], [12.176, 11.6, 2.208], [7.734, 0.371, 6.915], [13.798, 7.806, 10.52], [13.297, 0.617, 4.265], [7.428, 4.315, 6.882], [7.467, 0.181, 14.049], [0.022, 13.143, 7.362], [10.085, 14.011, 10.565], [8.636, 10.39, 8.293], [11.641, 9.462, 13.239], [11.105, 12.813, 6.307]]}}, "run_times": ["melt and quench on a learned NEP in LAMMPS, and an anneal on PET-MAD-S 1.6, 6 runs (100 atoms): 1,130 to 1,155 s each on 4 vCPUs (AMD EPYC).", "r²SCAN+rVV10 relaxation in VASP, 6 runs (100 atoms): 350 to 1,947 s each on 16 vCPUs (AMD EPYC, Intel Xeon).", "r²SCAN response to a field in VASP, 4 runs (100 atoms): 1,207 to 4,208 s each on 16 vCPUs (AMD EPYC, Intel Xeon).", "r²SCAN+rVV10 force constants in VASP, 4 runs (100 atoms): 527 to 999 s each on 16 vCPUs (AMD EPYC, Intel Xeon).", "r²SCAN+rVV10 elastic constants in VASP, 6 runs (100 atoms): 911 to 1,810 s each on 16 vCPUs (AMD EPYC).", "HSE06 levels in VASP, 4 runs (100 atoms): 166 to 259 s each on 16 vCPUs (AMD EPYC, Intel Xeon).", "r²SCAN optical spectrum in VASP, 4 runs (100 atoms): 457 to 793 s each on 16 vCPUs (AMD EPYC, Intel Xeon)."]}